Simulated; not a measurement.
{"formula": "AgHfF6", "space_group": "Fm-3m", "property": "relaxed structure and formation energy", "method": {"name": "r²SCAN", "program": "dft", "known_error": "On oxides and halides in our tests, it missed measured formation enthalpies by 0.07 eV per atom and volumes by 1% on average. Its competing phases and elements may have used one too. Put on one zero, their energies agreed within 0.13 meV per atom in nine of ten, but about one magnetic run in fifty ended in another state."}, "notes": ["A learned potential took the relaxation's first steps, and DFT finished it. No distortion of lower symmetry was looked for, except any that an order of spins or orbitals brings, so the crystal may be unstable against one.", "The values with spin–orbit coupling rest on a further run, with no atom moved and the spins started along c. All the others leave it out.", "The hull is built from a list of measured and predicted phases of these elements, in the same method. Most of those were relaxed by a learned potential and then loosely by DFT, which in a few left the potential's cell as it was.", "In our tests the cohesive energies of 22 transition metals missed by 0.4 eV per atom on average, and a compound carries its elements' errors in proportion.", "The formation energy is relative to fcc Ag, hcp Hf and F₂ molecules.", "r²SCAN can choose the wrong magnetic order, or give one to a crystal that really has none."], "caution": "Some of these results are doubtful; see the notes after them.", "structure": {"cell": {"a": 8.409}, "sites": [["Ag", "4a", 0, 0, 0], ["Hf", "4b", 0.5, 0.5, 0.5], ["F", "24e", 0.2621, 0, 0]], "relaxed_in": "r²SCAN", "before_relaxation": {"source": "a calculated one from the Open Quantum Materials Database", "space_group": "Fm-3m", "cell": {"a": 8.17}, "sites": [["Ag", "4a", 0, 0, 0], ["Hf", "4b", 0.5, 0.5, 0.5], ["F", "24e", 0.2599, 0, 0]]}}, "values": {"formation_energy_eV_per_atom": -2.963, "energy_above_hull_meV_per_atom": 82, "cohesive_energy_eV_per_atom": 4.78, "band_gap_eV": 0.31, "gap_is_direct": false, "least_direct_gap_eV": 0.56, "density_g_per_cm3": 4.47, "volume_Å3_per_atom": 18.58, "magnetic_order": "ferromagnetic", "kind_of_order_is_decided_in_this_method": false, "net_moment_μB_per_formula_unit": 1.0, "formation_energy_with_spin_orbit_eV_per_atom": -2.963, "band_gap_with_spin_orbit_eV": 0.3, "dimensions_of_bonding": 3, "is_polar": false, "nearest_neighbours_Å": {"Hf–F": 2.0, "Ag–F": 2.2}, "neighbours": {"Ag": "6 F at 2.20 Å [AgF₆ octahedron]", "Hf": "6 F at 2.00 Å [HfF₆ octahedron]", "F": "1 Hf at 2.00 Å and 1 Ag at 2.20 Å (Hf–F–Ag 180°)"}, "lowest_mixture_of_other_formulas": [{"formula": "HfF4", "space_group": "P4_2/m", "share_of_atoms": 0.625, "formation_energy_eV_per_atom": -4.076, "structure_is_by_analogy": true}, {"formula": "AgF2", "space_group": "Pbca", "share_of_atoms": 0.375, "formation_energy_eV_per_atom": -1.328, "structure_is_from": "the Materials Project"}], "energy_above_that_mixture_meV_per_atom": 82}, "notes_on_the_results": {"notes": ["The lowest orders that were compared lie within 1 meV per magnetic atom of each other, so in this method the crystal would order only below about 10 K, if at all, unless other pairs of spins couple more strongly.", "Through its 6 F, Ag shares corners with 6 Hf. Through its 6 F, Hf shares corners with 6 Ag.", "Another structure of this formula, one built by analogy with a form of AgTiF₆, in space group P-1, lies 14 meV per atom below the crystal. That structure has a formation energy of −2.978 eV per atom and 15.4 Å³ per atom, and is listed with 8 atoms in its primitive cell. On its own mesh of k-points, that structure's gap is 0.6 eV in r²SCAN (a full calculation may find another magnetic order, and a gap that differs by about 1 eV).", "The HfF₄ in the mixture lies 6 meV per atom below a measured form, which is in space group C2/c (COD 1539700).", "The magnetic order is undecided, since the lowest states are too close to rank with confidence.", "A distortion to a lower symmetry strains the crystal by up to 2.8% and shifts atoms by up to 0.08 Å, which is averaged out in the structure that is given. Before that averaging, Ag has 6 F (2 at 2.06 and 4 at 2.28 Å).", "The band gap is indirect, from L to Γ. Both edges of the gap belong to the minority spin. The least direct gap within one spin lies at a point near k = (0.49, 0.49, 0). Here k is in the reciprocal axes of the conventional cell.", "Without a U, the gap in r²SCAN of a compound with moments on an open d shell can be several times too narrow."]}, "run_times": {"relaxation_and_ground_state": ["The learned potential PET-MAD, first guess at the structure, which DFT may not use (8 atoms): 11 s on 4 vCPUs (AMD EPYC).", "r²SCAN single point, 27 runs: from 4 s (8 atoms, 5×5×5 k-mesh, light settings) to 22 s (8 atoms, 7×7×7 k-mesh, spin-polarised) on 4 vCPUs (AMD EPYC), summing to 4.2 min.", "r²SCAN single point, 3 runs (16 atoms, spin-polarised): from 13 s (144 k-points) to 18 s (432 k-points) on 16 vCPUs (AMD EPYC), summing to 48 s.", "r²SCAN relaxation, 2 runs (8 atoms, 7×7×7 k-mesh, spin-polarised): 8 s (5 steps) and 18 s (10 steps) on 16 vCPUs (AMD EPYC).", "r²SCAN single point with band energies (8 atoms, 7×7×7 k-mesh, bands at 95 k-points, spin-polarised): 11 s on 16 vCPUs (AMD EPYC).", "r²SCAN single point with band energies, 3 runs (8 atoms, spin-polarised): from 7 s (75 k-points, bands at 11 k-points) to 24 s (7×7×7 k-mesh, bands at 15 k-points) on 4 vCPUs (AMD EPYC), summing to 43 s.", "r²SCAN+SOC single point with band energies (8 atoms, 75 k-points, bands at 11 k-points): 41 s on 4 vCPUs (AMD EPYC).", "Together these used 46 vCPU-minutes."]}}